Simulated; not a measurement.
{"formula": "LaNi4Au", "space_group": "F-43m", "property": "Bader charges", "method": {"name": "r²SCAN, with Bader's analysis of the density", "program": "our DFT code", "known_error": "In our tests on over 100 crystals, our DFT code's and VASP's mean charges of an element differed by 0.01 e in the median, and by about 0.3 e at most, in perchlorates, where our DFT code's match a calculation with all the electrons."}, "notes": ["A Bader charge is not an oxidation state: in a salt it's usually smaller, and in an alloy it also counts how the atoms share the space.", "Our own script averages the atoms' charges, and gives any maximum of the density on a bond between two like atoms of a non-metal or metalloid to those atoms.", "Electrons between the atoms, as in an electride, count as an atom's unless the density has a maximum there.", "The values leave out spin–orbit coupling."], "caution": "The crystal's structure or ground state is in some doubt; see the notes after the results.", "values": {"mean_charges_e": {"La": 1.4, "Ni": -0.19, "Au": -0.63}, "mean_basin_volumes_Å3": {"La": 17.8, "Ni": 12.8, "Au": 20.2}}, "structure": {"cell": {"a": 7.088}, "sites": [["La", "4a", 0, 0, 0], ["Ni", "16e", 0.6236, 0.6236, 0.6236], ["Au", "4c", 0.25, 0.25, 0.25]], "relaxed_in": "r²SCAN", "starting_structure": "a calculated one from the Alexandria database"}, "ground_state": {"method": "r²SCAN", "program": "our DFT code", "energy_above_hull_meV_per_atom": 114, "magnetic_order": "ferromagnetic"}, "notes_on_the_results": {"notes": ["The remaining notes are on the crystal's structure and ground state.", "Another structure of this formula, one built by analogy with a form of LaNi₄Cu, in space group P-6m2, lies 37 meV per atom below the crystal.", "DFT often gives a metal weak moments that the real one lacks, so this one's may not be real."]}, "run_times": {"this_property": ["Our DFT code, r²SCAN single point with Bader charges (6 atoms, 1,024 k-points, spin-polarised): 76 s on 4 vCPUs (Intel Xeon)."]}}